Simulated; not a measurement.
{"formula": "BaBi2O5", "space_group": "Cmcm", "property": "Bader charges", "method": {"name": "r²SCAN, with Bader's analysis of the density", "program": "our DFT code", "known_error": "In our tests on over 100 crystals, our DFT code's and VASP's mean charges of an element differed by 0.01 e in the median, and by about 0.3 e at most, in perchlorates, where our DFT code's match a calculation with all the electrons."}, "notes": ["Sites are numbered by element in the order of the structure's list, and are given only where an element's atoms differ by 0.05 e or more.", "A Bader charge is not an oxidation state: in a salt it's usually smaller, and in an alloy it also counts how the atoms share the space.", "Our own script averages the atoms' charges, and gives any maximum of the density on a bond between two like atoms of a non-metal or metalloid to those atoms.", "Electrons between the atoms, as in an electride, count as an atom's unless the density has a maximum there.", "The values leave out spin–orbit coupling."], "caution": "The crystal's structure or ground state is in some doubt; see the notes after the results.", "values": {"mean_charges_e": {"Ba": 1.63, "Bi": 2.18, "O": -1.2}, "charges_of_unlike_sites_e": {"O1": -1.14, "O2": -1.21, "O3": -1.22}, "mean_basin_volumes_Å3": {"Ba": 26.3, "Bi": 16.5, "O": 16.4}}, "structure": {"cell": {"a": 4.299, "b": 11.765, "c": 11.184}, "sites": [["Ba", "4c", 0, 0.0956, 0.25], ["Bi", "8f", 0, 0.3629, 0.0569], ["O", "4c", 0, 0.3268, 0.25], ["O", "8f", 0, 0.1778, 0.5104], ["O", "8f", 0, 0.4522, 0.611]], "relaxed_in": "r²SCAN", "starting_structure": "a calculated one from the Alexandria database"}, "ground_state": {"method": "r²SCAN", "program": "our DFT code", "energy_above_hull_meV_per_atom": 79, "magnetic_order": "none"}, "notes_on_the_results": {"notes": ["The remaining notes are on the crystal's structure and ground state.", "Learned potentials relaxed some other structures of this formula and put them higher, and DFT didn't calculate them, so one may still be lower.", "The ground state's bands, in r²SCAN, touch or overlap only slightly, and that functional can close a real gap."]}, "run_times": {"this_property": ["Our DFT code, r²SCAN single point with Bader charges (16 atoms, 324 k-points): 12 s on 16 vCPUs (AMD EPYC)."]}}